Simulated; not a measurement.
{"formula": "C17H11BCl2F2N2O2", "space_group": "P-1", "property": "Bader charges", "method": {"name": "r²SCAN+rVV10, with Bader's analysis of the density", "program": "our DFT code", "known_error": "In our tests on over 100 crystals, our DFT code's and VASP's mean charges of an element differed by 0.01 e in the median, and by about 0.3 e at most, in perchlorates, where our DFT code's match a calculation with all the electrons."}, "notes": ["Sites are numbered by element in the order of the structure's list, and are given only where an element's atoms differ by 0.05 e or more.", "A Bader charge is not an oxidation state: in a salt it's usually smaller, and in an alloy it also counts how the atoms share the space.", "Our own script averages the atoms' charges, and gives any maximum of the density on a bond between two like atoms of a non-metal or metalloid to those atoms."], "caution": "The crystal's structure or ground state is in some doubt; see the notes after the results.", "structure": {"cell": {"a": 7.743, "b": 10.236, "c": 10.166, "alpha": 95.57, "beta": 102.99, "gamma": 96.59}, "sites": [["C", "2i", 0.0033, 0.0112, 0.1774], ["C", "2i", 0.0174, 0.6373, 0.7463], ["C", "2i", 0.0313, 0.7672, 0.7145], ["C", "2i", 0.0578, 0.5572, 0.18], ["C", "2i", 0.0666, 0.4306, 0.7401], ["C", "2i", 0.0791, 0.14, 0.2371], ["C", "2i", 0.0876, 0.4265, 0.1752], ["C", "2i", 0.1085, 0.9248, 0.1318], ["C", "2i", 0.1455, 0.8075, 0.6324], ["C", "2i", 0.1724, 0.9286, 0.5794], ["C", "2i", 0.2625, 0.1802, 0.2504], ["C", "2i", 0.2868, 0.9145, 0.4941], ["C", "2i", 0.2907, 0.9647, 0.1451], ["C", "2i", 0.328, 0.7847, 0.4971], ["C", "2i", 0.3667, 0.0932, 0.2044], ["C", "2i", 0.409, 0.8735, 0.1026], ["C", "2i", 0.4233, 0.6546, 0.0131], ["H", "2i", 0.0473, 0.8265, 0.0832], ["H", "2i", 0.1176, 0.6354, 0.134], ["H", "2i", 0.1116, 0.0152, 0.6014], ["H", "2i", 0.139, 0.0197, 0.8374], ["H", "2i", 0.1759, 0.381, 0.1226], ["H", "2i", 0.3234, 0.2785, 0.2996], ["H", "2i", 0.3355, 0.9861, 0.4351], ["H", "2i", 0.3273, 0.5709, 0.9568], ["H", "2i", 0.5086, 0.1229, 0.2148], ["H", "2i", 0.4994, 0.3723, 0.8922], ["H", "2i", 0.5123, 0.6896, 0.951], ["B", "2i", 0.2607, 0.5761, 0.6164], ["O", "2i", 0.3173, 0.7549, 0.0435], ["O", "2i", 0.4302, 0.0998, 0.8797], ["N", "2i", 0.114, 0.5459, 0.6964], ["N", "2i", 0.245, 0.7197, 0.5796], ["Cl", "2i", 0.1569, 0.2917, 0.7046], ["Cl", "2i", 0.4663, 0.714, 0.4132], ["F", "2i", 0.2316, 0.4867, 0.5011], ["F", "2i", 0.4284, 0.5729, 0.7015]], "relaxed_in": "r²SCAN+rVV10", "starting_structure": "a measured one from the Crystallography Open Database"}, "values": {"mean_charges_e": {"C": 0.24, "H": 0.09, "B": 2.43, "O": -1.19, "N": -1.5, "Cl": -0.16, "F": -0.86}, "charges_of_unlike_sites_e": {"C1": -0.03, "C2": 0.43, "C3": 0.04, "C4": 0.01, "C5": 0.63, "C6": -0.02, "C7": -0.01, "C8": -0.01, "C9": 0.39, "C10": -0.02, "C11": -0.04, "C12": 0.01, "C13": -0.01, "C14": 0.62, "C15": -0.03, "C16": 1.63, "C17": 0.42, "H1": 0.07, "H2": 0.12, "H3": 0.1, "H4": 0.12, "H5": 0.09, "H6": 0.11, "H7": 0.11, "H8": 0.05, "H9": 0.09, "H10": 0.06, "H11": 0.07, "O1": -1.16, "O2": -1.23}, "mean_basin_volumes_Å3": {"C": 9.9, "H": 6.1, "B": 1.2, "O": 16.1, "N": 11.6, "Cl": 29.0, "F": 16.1}}, "ground_state": {"method": "r²SCAN+rVV10", "program": "our DFT code", "energy_above_hull_meV_per_atom": 299, "magnetic_order": "none"}, "notes_on_the_results": {"notes": ["The remaining notes are on the crystal's structure and ground state.", "In our tests on crystals of molecules, so narrow a gap in r²SCAN+rVV10 was typically 25 to 40% narrower than HSE06's, which may itself be too narrow."]}, "run_times": {"this_property": ["Our DFT code, r²SCAN+rVV10 single point with Bader charges (74 atoms, 60 k-points): 78 s on 16 vCPUs (Intel Xeon)."]}}